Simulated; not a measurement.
{"material": "amorphous Ba₄₅Zn₃₂Si₂₃ oxide", "family": "optical oxide films and glasses", "design": {"base": "Ba", "second": "Si", "second_percent": 23, "third": "Zn", "third_percent": 32, "fourth": null, "fourth_percent": 0}, "nominal_atomic_percent": {"Ba": 20.18, "O": 55.16, "Si": 10.31, "Zn": 14.35}, "method": "The learned potential PET-MAD-S 1.6 cooled 6 melts of about 98 atoms (starting temperature 3900 to 4300 K) at 86 to 94 K/ps, with its pressure corrected to DFT's, to 45% of their starting temperature, and then to 300 K in a few ps. r²SCAN+rVV10 then relaxed each glass's atoms and volume at 0 K. Springs kept the hot anions from pairing. So fast a quench leaves more disorder than a real glass has, and the composition may really crystallise or unmix. VASP then calculated the cells in r²SCAN+rVV10 at one k-point, without spin. A cell counts as relaxed if no force is over 0.15 eV/Å. A learned potential proposes how the ions follow a strain or a field, and directions in which it slides are pinned. That can leave one cell's modulus a fifth too high. The moduli are Voigt's averages, an upper bound. Neighbours are counted within 1.32 times the cation's usual distance to its three nearest anions, and their means are over the cations. The mean bond length averages each kind of bond's median. The formation energy is from the elements' crystals and molecules, whose runs had their own cutoff and k-meshes, with no correction. The electrons' responses are plain r²SCAN's. The spectrum is of independent electrons on a finer mesh, with the empty bands raised by HSE06's shift. Tauc's line is fitted where α is 30,000 to 200,000 per cm, and no gap is given where it ends well below the cells' lowest transitions. The index is at 633 nm, from ε∞ in a finite field, with that spectrum's dispersion.", "check_against_measurements": {"summary": "Against measurements on dense films and bulk glasses of oxides and oxynitrides, this method's mean error, and its root-mean-square error in a change, were: density 1% low and 5% (45 cases); Young's modulus 18% low and 21% (29 cases); index 1% high and 3% (34 cases); dielectric constant κ 3% low and 37% (76 cases); Tauc gap 13% low and 23% (31 cases, and 1 with no value). Over amorphous materials of all sorts, they were 1% high and 2% for 50 bond lengths, and 1% high and 13% for 53 coordination numbers. No formation energy or thermal conductivity was compared.", "properties": {"density": {"bar": "met", "least_change_taken_as_resolved": "12%"}, "Young's modulus": {"bar": "missed, with an error in a change of 21% (23% among films), against a bar of 11% and 64% for predicting no change", "least_change_taken_as_resolved": "26%"}, "refractive index": {"bar": "missed, with an error in a change of 4.1% among films, against a bar of 3.5% and 19% for predicting no change", "least_change_taken_as_resolved": "7%"}, "dielectric constant κ": {"bar": "missed, with an error in a change of 37% (45% among films), against a bar of 15% and 90% for predicting no change", "least_change_taken_as_resolved": "57%"}, "Tauc gap": {"bar": "missed, with an error in a change of 23%, against a bar of 9% and 39% for predicting no change", "least_change_taken_as_resolved": "26%"}, "mean bond length": {"bar": "missed, with an error in a change of 2.7% among films, against a bar of 2% and 22% for predicting no change", "least_change_taken_as_resolved": "4%"}, "mean coordination number": {"bar": "missed, with an error in a change of 13% (15% among films), against a bar of 10% and 69% for predicting no change", "least_change_taken_as_resolved": "17%"}}}, "density_g_per_cm3": {"mean": 4.925, "standard_error": 0.05, "cells": 6}, "youngs_modulus_gpa": {"mean": 52.411, "standard_error": 2.262, "cells": 6}, "refractive_index": {"mean": 1.817, "standard_error": 0.004, "cells": 4}, "static_dielectric_constant": {"mean": 13.489, "standard_error": 0.13, "cells": 4}, "tauc_gap_ev": {"mean": 3.936, "standard_error": 0.177, "cells": 4}, "mean_coordination": {"mean": 5.273, "standard_error": 0.03, "cells": 6}, "mean_bond_length_angstrom": {"mean": 2.378, "standard_error": 0.007, "cells": 6}, "formation_energy_ev_per_atom": {"mean": -2.691, "standard_error": 0.008, "cells": 6}, "reuss_lower_bound_on_youngs_modulus_gpa": 46.347, "neighbours": {"Ba": {"O": {"number": 6.924, "median_distance_angstrom": 2.759}}, "O": {"Ba": {"number": 2.535, "median_distance_angstrom": 2.759}, "Si": {"number": 0.751, "median_distance_angstrom": 1.638}, "Zn": {"number": 0.997, "median_distance_angstrom": 1.966}}, "Si": {"O": {"number": 4.0, "median_distance_angstrom": 1.638}}, "Zn": {"O": {"number": 3.857, "median_distance_angstrom": 1.966}}}, "spectrum": {"note": "Near and below the gap it includes the defect states that so fast a quench leaves.", "photon_energy_ev": [2.9, 3.4, 3.9, 4.4, 4.9, 5.4, 5.9, 6.4, 6.9], "epsilon_2": [0.0, 0.0, 0.002, 0.12, 0.269, 0.507, 0.689, 1.055, 1.53]}, "notes_on_the_results": {"remarks": ["HSE06's highest filled and lowest empty levels at Γ, which may be a defect's, lie 4.22, 4.05, 4.00, 4.20 eV apart in the cells. It puts the six levels on each side of the gap 1.16 eV further apart, on average, than r²SCAN does.", "Tauc's line is fitted to the cells' mean r²SCAN spectrum of independent electrons, raised by that much, where α is 30,000 to 200,000 cm⁻¹. α first reaches 10,000 cm⁻¹ at 4.30 eV and 100,000 cm⁻¹ at 5.90 eV.", "The cells' own indices are 1.828, 1.817, 1.814, 1.811, and those cells' mean density is 4.995 g/cm³."]}, "run_times": ["melt and quench on the learned potential PET-MAD-S 1.6 (with VASP's single points, to correct its pressure), 6 runs (96 to 101 atoms): 4,495 to 7,873 s each on 4 vCPUs (AMD EPYC, Intel Xeon).", "r²SCAN+rVV10 relaxation in VASP, 6 runs (96 to 101 atoms): 776 to 3,517 s each on 16 vCPUs (AMD EPYC, Intel Xeon).", "r²SCAN response to a field in VASP, 4 runs (96 to 98 atoms): 948 to 2,574 s each on 16 vCPUs (AMD EPYC, Intel Xeon).", "r²SCAN+rVV10 force constants in VASP, 4 runs (96 to 98 atoms): 1,524 to 2,296 s each on 16 vCPUs (AMD EPYC).", "r²SCAN+rVV10 elastic constants in VASP, 6 runs (96 to 101 atoms): 2,108 to 4,054 s each on 16 vCPUs (AMD EPYC, Intel Xeon).", "HSE06 levels in VASP, 4 runs (96 to 98 atoms): 349 to 798 s each on 16 vCPUs (AMD EPYC, Intel Xeon).", "r²SCAN optical spectrum in VASP, 4 runs (96 to 98 atoms): 756 to 1,211 s each on 16 vCPUs (AMD EPYC, Intel Xeon)."]}